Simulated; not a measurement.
{"series": "Ni in conducting carbides, on a non-metal's site", "what_changes": "the host", "about": "These values are gathered from the members' own records, and the series may have further members that aren't given here. A pair of members is compared in the methods that have both. The methods disagree on it if two put it in opposite orders, each by more than any stated margin, and it's otherwise too close to tell if one is within that margin. Signs are counted likewise. A percentage is null where the mean size is within the margin. Agreement between methods doesn't show that they're right.", "quantities": [{"quantity": "the solution energy from the guest's element, with the replaced atom going to its own pure element, in eV", "methods_and_checks": [{"for": ["TiC (C site)", "Ti₂AlC (C site)", "V₂AlC (C site)", "ZrC (C site)", "NbC (C site)", "Mo₂C (C site)", "hexagonal MoC (C site)", "HfC (C site)", "TaC (C site)", "Ta₂AlC (C site)", "Ta₂C (C site)", "WC (C site)", "W₂C (C site)"], "about": "Calculated in the DFT code at 0 K, at r²SCAN's structures, which began from a learned potential's search. The other methods are single points. These solution energies haven't been checked against measurements."}, {"for": ["VC (C site)"], "about": "The other methods are single points. These solution energies haven't been checked against measurements."}], "members": [{"member": "TiC (C site)", "r²SCAN": 3.71, "PBEsol": 3.46, "RPBE": 3.33, "optB86b-vdW": 3.42}, {"member": "Ti₂AlC (C site)", "r²SCAN": 3.33, "PBEsol": 3.11, "RPBE": 2.94, "optB86b-vdW": 3.13}, {"member": "VC (C site)"}, {"member": "V₂AlC (C site)", "r²SCAN": 4.86, "PBEsol": 4.74, "RPBE": 4.49, "optB86b-vdW": 4.63}, {"member": "ZrC (C site)", "r²SCAN": 3.22, "PBEsol": 2.92, "RPBE": 2.9, "optB86b-vdW": 2.94}, {"member": "NbC (C site)", "note": "Its own record lists a doubt.", "r²SCAN": 1.97, "PBEsol": 1.77, "RPBE": 1.83, "optB86b-vdW": 1.79}, {"member": "Mo₂C (C site)", "r²SCAN": 3.8, "PBEsol": 3.94, "RPBE": 3.8, "optB86b-vdW": 3.79}, {"member": "hexagonal MoC (C site)", "r²SCAN": 4.82, "PBEsol": 4.73, "RPBE": 4.6, "optB86b-vdW": 4.62}, {"member": "HfC (C site)", "r²SCAN": 3.66, "PBEsol": 3.32, "RPBE": 3.28, "optB86b-vdW": 3.31}, {"member": "TaC (C site)", "r²SCAN": 2.53, "PBEsol": 2.29, "RPBE": 2.41, "optB86b-vdW": 2.31}, {"member": "Ta₂AlC (C site)", "r²SCAN": 4.51, "PBEsol": 4.43, "RPBE": 4.3, "optB86b-vdW": 4.34}, {"member": "Ta₂C (C site)", "r²SCAN": 5.44, "PBEsol": 5.31, "RPBE": 5.25, "optB86b-vdW": 5.21}, {"member": "WC (C site)", "r²SCAN": 5.68, "PBEsol": 5.5, "RPBE": 5.42, "optB86b-vdW": 5.41}, {"member": "W₂C (C site)", "r²SCAN": 3.52, "PBEsol": 3.7, "RPBE": 3.51, "optB86b-vdW": 3.52}]}, {"quantity": "the migration barrier of the guest and a vacancy as a pair, along the easiest direction, in eV", "methods_and_checks": [{"for": ["TiC (C site)", "ZrC (C site)", "NbC (C site)", "hexagonal MoC (C site)", "HfC (C site)", "TaC (C site)", "WC (C site)"], "about": "Calculated in the DFT code at 0 K, at r²SCAN's structures, which began from a learned potential's search. The other methods are single points. In compounds, activation energies were on average 51% off the measured ones, and 9 of 10 were too high. That misses our mark for the values."}, {"for": ["VC (C site)"], "about": "The other methods are single points. In compounds, activation energies were on average 51% off the measured ones, and 9 of 10 were too high. That misses our mark for the values."}], "members": [{"member": "TiC (C site)", "r²SCAN": 2.35, "PBEsol": 2.23, "RPBE": 2.06, "optB86b-vdW": 2.23}, {"member": "VC (C site)"}, {"member": "ZrC (C site)", "r²SCAN": 2.69, "PBEsol": 2.59, "RPBE": 2.45, "optB86b-vdW": 2.74}, {"member": "NbC (C site)", "note": "Its own record lists a doubt.", "r²SCAN": 2.53, "PBEsol": 2.59, "RPBE": 2.36, "optB86b-vdW": 2.58}, {"member": "hexagonal MoC (C site)", "r²SCAN": 1.98, "PBEsol": 1.83, "RPBE": 1.72, "optB86b-vdW": 1.85}, {"member": "HfC (C site)", "r²SCAN": 3.16, "PBEsol": 3.01, "RPBE": 2.88, "optB86b-vdW": 3.14}, {"member": "TaC (C site)", "r²SCAN": 2.74, "PBEsol": 2.78, "RPBE": 2.56, "optB86b-vdW": 2.76}, {"member": "WC (C site)", "r²SCAN": 2.78, "PBEsol": 2.31, "RPBE": 2.34, "optB86b-vdW": 2.32}]}, {"quantity": "the activation energy at a fixed concentration of vacancies, in eV", "methods_and_checks": [{"for": ["TiC (C site)", "ZrC (C site)", "NbC (C site)", "hexagonal MoC (C site)", "HfC (C site)", "TaC (C site)", "WC (C site)"], "about": "Calculated in the DFT code at 0 K, at r²SCAN's structures, which began from a learned potential's search. The other methods are single points. In compounds, activation energies were on average 51% off the measured ones, and 9 of 10 were too high. That misses our mark for the values."}, {"for": ["VC (C site)"], "about": "The other methods are single points. In compounds, activation energies were on average 51% off the measured ones, and 9 of 10 were too high. That misses our mark for the values."}], "members": [{"member": "TiC (C site)", "r²SCAN": 2.15, "PBEsol": 2.08, "RPBE": 1.92, "optB86b-vdW": 2.18}, {"member": "VC (C site)"}, {"member": "ZrC (C site)", "r²SCAN": 2.54, "PBEsol": 2.42, "RPBE": 2.29, "optB86b-vdW": 2.57}, {"member": "NbC (C site)", "note": "Its own record lists a doubt.", "r²SCAN": 2.58, "PBEsol": 2.64, "RPBE": 2.4, "optB86b-vdW": 2.63}, {"member": "hexagonal MoC (C site)", "r²SCAN": 1.73, "PBEsol": 1.56, "RPBE": 1.46, "optB86b-vdW": 1.59}, {"member": "HfC (C site)", "r²SCAN": 3.01, "PBEsol": 2.83, "RPBE": 2.72, "optB86b-vdW": 2.97}, {"member": "TaC (C site)", "r²SCAN": 2.66, "PBEsol": 2.7, "RPBE": 2.46, "optB86b-vdW": 2.68}, {"member": "WC (C site)", "r²SCAN": 2.44, "PBEsol": 2.09, "RPBE": 2.09, "optB86b-vdW": 2.14}]}, {"quantity": "the binding energy of the lowest pair of the guest and a vacancy, positive where they attract, in eV", "methods_and_checks": [{"for": ["TiC (C site)", "ZrC (C site)", "NbC (C site)", "hexagonal MoC (C site)", "HfC (C site)", "TaC (C site)", "WC (C site)"], "about": "Calculated in the DFT code at 0 K, at r²SCAN's structures, which began from a learned potential's search. The other methods are single points. In compounds, activation energies were on average 51% off the measured ones, and 9 of 10 were too high. That misses our mark for the values."}, {"for": ["VC (C site)"], "about": "The other methods are single points. In compounds, activation energies were on average 51% off the measured ones, and 9 of 10 were too high. That misses our mark for the values."}], "members": [{"member": "TiC (C site)", "r²SCAN": 0.21, "PBEsol": 0.15, "RPBE": 0.14, "optB86b-vdW": 0.05}, {"member": "VC (C site)"}, {"member": "ZrC (C site)", "r²SCAN": 0.15, "PBEsol": 0.17, "RPBE": 0.16, "optB86b-vdW": 0.16}, {"member": "NbC (C site)", "note": "Its own record lists a doubt.", "r²SCAN": -0.05, "PBEsol": -0.05, "RPBE": -0.04, "optB86b-vdW": -0.05}, {"member": "hexagonal MoC (C site)", "r²SCAN": 0.25, "PBEsol": 0.27, "RPBE": 0.27, "optB86b-vdW": 0.27}, {"member": "HfC (C site)", "r²SCAN": 0.14, "PBEsol": 0.18, "RPBE": 0.16, "optB86b-vdW": 0.17}, {"member": "TaC (C site)", "r²SCAN": 0.08, "PBEsol": 0.08, "RPBE": 0.1, "optB86b-vdW": 0.08}, {"member": "WC (C site)", "r²SCAN": 0.34, "PBEsol": 0.22, "RPBE": 0.26, "optB86b-vdW": 0.18}]}]}